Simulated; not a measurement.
{"formula": "Ag2ZnMnO4", "space_group": "P2/m", "property": "magnetocrystalline anisotropy and orbital moments", "method": {"name": "r²SCAN with spin–orbit coupling, in the projected form, by second variation", "program": "dft", "known_error": "On insulators with first-row d³ or high-spin d⁵ ions in our tests, it missed the measured anisotropy by up to 0.35 meV per magnetic atom. On eight of those in the DFT code, second variation missed by up to 0.13 meV, which was half of that crystal's measured value, and gave the wrong sign for one with a tiny anisotropy. r²SCAN has no unique form for spins that can tilt. On 60 random magnets with small cells, in the DFT code but with older PAW data and coarser k-meshes, the spin–orbit part in its multicollinear form, which we trust less, differed from the projected form's by a median of 21%, and had the other sign for 6. In the projected form, second variation came within 10% of self-consistent runs for 56 of the 58 of those that had both."}, "notes": ["Spin–orbit coupling is added to the collinear state by second variation. In r²SCAN the spin moments within atomic spheres are Mn ±2.56 μB. This calculation leaves out the U, so its moments and gap differ from the ground state's. Without spin–orbit coupling, and on a rough k-mesh, the gap is about 1.0 eV.", "The anisotropy is for 0 K, and includes the dipolar energy. We haven't tested the orbital moments against measurements.", "An element's sites are numbered as they come in the structure.", "The remaining notes are on the crystal's structure and ground state.", "In our tests on oxides, the gap in r²SCAN with a U missed measured ones by 0.5 eV on average, and was about as often too wide as too narrow.", "r²SCAN+U can choose the wrong magnetic order, or give one to a crystal that really has none."], "caution": "Some of these results are doubtful; see the notes after them.", "values": {"anisotropy_constant_MJ_per_m3": 0.049, "anisotropy_energy_meV_per_magnetic_atom": 0.029, "easy_axis": "b", "hard_axis": "[−0.18 0 1]", "direction_is_clear_of_the_known_error": false, "orbital_moments_μB": {"spins along b": {"Mn": -0.013, "O2": -0.001}, "spins along [1 0 0.34]": {"Mn": -0.015, "O2": -0.003}}}, "structure": {"cell": {"a": 5.283, "b": 2.961, "c": 6.43, "beta": 106.79}, "sites": [["Ag", "1a", 0, 0, 0], ["Ag", "1e", 0.5, 0.5, 0], ["Zn", "1f", 0, 0.5, 0.5], ["Mn", "1g", 0.5, 0, 0.5], ["O", "2m", 0.136, 0, 0.3385], ["O", "2n", 0.4173, 0.5, 0.6634]], "relaxed_in": "r²SCAN+U (U = 1.7 eV on Mn)", "starting_structure": "a calculated one, made by putting other elements into a structure from the Materials Project or the Crystallography Open Database and relaxing it with the learned potential PET-OMat"}, "ground_state": {"method": "r²SCAN+U", "program": "dft", "energy_above_hull_meV_per_atom": 0, "magnetic_order": "antiferromagnetic"}, "notes_on_the_results": {"notes": ["In the calculated order, spins are parallel out to 2.96 Å, and opposed in all of the Mn–Mn pairs at 5.28 Å and in none at 5.92 Å. The real crystal's pattern can be another.", "The easiest direction comes out as b. Spins along [1 0 0.34] cost 0.0293 meV per magnetic atom more, and along [−0.18 0 1], the hardest, 0.0687. The barrier between the first two is K = 0.049 MJ/m³. K is less than semilocal functionals usually miss by in an insulator, so which direction is easier isn't settled.", "In meV per magnetic atom, the energy along [1 0 0.34] less that along b is made of −0.030 from spin–orbit coupling in second variation and +0.060 from the dipolar fields between the atoms (without a sample's shape). Half the change in each element's spin–orbit energy is Ag +0.030, Zn −0.002, Mn −0.052, O −0.006. That splits what two elements cause together equally between them, and would add up to the first part if second order were exact.", "Orbital moments are means over a site's atoms, projected on orthogonalised (Löwdin) atomic orbitals, in second variation, and positive where parallel to the atom's spin.", "The dipolar part is summed over the spin density of the run without spin–orbit coupling. It leaves out each atom's field on itself, taking an atom to be all the points that lie nearest to it. With touching spheres as the atoms, it would be +0.059 meV per magnetic atom, in place of +0.060.", "In its projected form, r²SCAN sees the spin density only along the direction that is being tested, so a tilt of the spins away from that direction has no exchange field.", "The finest k-mesh has 864 points, with a smearing of 0.05 eV. The directions are compared by their free energies at that smearing. The PAW data and the cutoff, of 594 eV, are the defaults of the DFT code."]}, "run_times": {"this_property": ["r²SCAN single point (16 atoms, 108 k-points, spin-polarised): 39 s on 4 vCPUs (Intel Xeon).", "NumPy and SciPy, dipolar sum over the spin density: 13 s on 4 vCPUs (Intel Xeon).", "r²SCAN single point with force-theorem magnetic anisotropy, continued from the converged state (16 atoms, 108 k-points, 864-point k-mesh for the non-self-consistent bands, spin-polarised): 6.6 min on 4 vCPUs (Intel Xeon).", "Together these used 30 vCPU-minutes."]}}